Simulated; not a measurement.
{"formula": "Y", "space_group": "P6_3/mmc", "property": "relaxed structure and ground state", "method": {"name": "BLYP", "program": "dft", "in_general": "The crystal is relaxed with density functional theory in a plane-wave PAW code, using BLYP, a GGA functional, with spin. DFT starts from a learned potential's guess (PET-MAD or PET-OMat) where that lies near the starting structure, and from the starting structure too where the guess goes far. A few collinear magnetic orders are tried wherever a moment survives, and the relaxation keeps the starting symmetry unless such an order lowers it. All this is at 0 K, for perfectly ordered crystals, without zero-point energy, spin–orbit coupling, a Hubbard U or long-range dispersion forces."}, "structure": {"cell": {"a": 3.691, "c": 5.717}, "sites": [["Y", "2c", "1/3", "2/3", 0.25]], "relaxed_in": "BLYP", "starting_structure": "a measured one from the Crystallography Open Database", "before_relaxation": {"space_group": "P6_3/mmc", "cell": {"a": 3.651, "c": 5.747}, "sites": [["Y", "2c", "1/3", "2/3", 0.25]]}}, "values": {"volume_Å3_per_atom": 33.73, "density_g_per_cm3": 4.38, "formation_energy_eV_per_atom": 0.0, "band_gap_eV": 0.0, "magnetic_order": "none"}, "measured": ["Measured at an unlisted temperature: a = 3.647 Å and c = 5.731 Å (Spedding et al., Acta Crystallographica, 1956; COD 9010984). The relaxed volume is 2.2% larger.", "The calculation began from the structure of COD 1539818 (Journal of Nuclear Materials 2, 209, 1960)."], "notes_on_the_results": {"notes": ["Relaxed Y: space group P6_3/mmc, 2 atoms in the primitive cell, 33.73 Å³ per atom, 4.38 g/cm³", "Neighbours: Y has 12 Y (6 at 3.57 and 6 at 3.69 Å) [anticuboctahedron].", "Formation energy: 0.000 eV per atom, from hcp Y (space group P6_3/mmc).", "Magnetism: no moments. No lower state came from starting with parallel or opposed spins.", "Band gap (BLYP): none, so it is a metal. The density of states at the Fermi level, averaged over about 0.1 eV, is 2.02 per eV per atom."]}, "run_times": {"this_calculation": ["BLYP single point, 6 runs: from 1 s (2 atoms, 1,152 k-points, light settings) to 12 s (4 atoms, 576 k-points, spin-polarised, light settings) on 4 vCPUs (AMD EPYC), summing to 35 s.", "BLYP relaxation, 2 runs (2 atoms): 8 s (3,888 k-points, 3 steps) and 13 s (1,764 k-points, 4 steps) on 4 vCPUs.", "BLYP single point with band energies (2 atoms, 847 k-points, bands at 259 k-points): 2 s on 4 vCPUs (AMD EPYC).", "Together these used 3.9 vCPU-minutes."]}}